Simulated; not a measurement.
{"material": "perovskite SrTiO₃ with 1 Zr for Ti in 4 formula units, as a (001) film at 0% biaxial strain", "wanted": "its permittivity, soft modes and gap, as a capacitor's dielectric", "series": ["perovskite SrTiO₃ with 1 Zr for Ti in 4 formula units, as a (001) film under biaxial strain: the strain changes", "perovskite SrTiO₃ with 1 Zr for Ti in 4 formula units, as a (hkl) film at 0% biaxial strain: the film's plane changes", "perovskite SrTiO₃ with 1 M for Ti in 4 formula units, as a (001) film at 0% biaxial strain: M changes"], "method": "Plane-wave PAW DFT in VASP 6.6.1 (a patched build, r10), at 0 K and without spin, in a neutral periodic cell, Sr₄Ti₃ZrO₁₂. It has a cutoff of 600 eV, mostly the GW potentials, a correction for Pulay stress, and 16 k-points, moved a quarter of a step off Γ. The learned potential PET-MAD searched for distortions from 33 shaken starts, and PBEsol relaxed its lowest 3 minima and went on from the lowest. Each functional relaxed the atoms and the lattice itself, and went on downhill wherever a vibration at Γ was unstable, alone or with a strain, whose stiffness was taken from the learned potential. So only distortions with this cell's period were tried. The film is a bulk cell with no surfaces, which can stretch and shear out of its plane. Its strain is counted from the stress-free cell's lattice in the same functional, made cubic at its own volume, and is positive in tension. Force constants are by central differences: along all 57 directions in PBEsol, and along the soft and polar ones (14 in r²SCAN+rVV10 and 14 in the LDA) in the others, with PBEsol's between the rest. Optical permittivities and Born charges are by perturbation theory, which VASP doesn't have for meta-GGAs. So each permittivity that is labelled r²SCAN+rVV10 has that functional's structure and forces, but PBEsol's optical part and Born charges on that structure. For fields of 1 MV/cm, the atoms are relaxed at fixed strain under the field's forces on their zero-field Born charges, with the symmetry that the field leaves. Gaps are on a finer mesh through Γ. A hybrid's is for the r²SCAN+rVV10 structure, as PBEsol's gap there plus the hybrid's change from it on a coarse mesh. The dielectric-dependent hybrid is PBE0 with its share of exact exchange set to 1 over PBEsol's mean optical permittivity there.", "definitions": "Permittivities are relative and at fixed strain, for one domain with classical ions at 0 K, and have no part from moving walls, hopping defects or carriers. a, b and c are the conventional axes of the ideal perovskite structure, as this cell deforms them. Where it shears them, values along a, b and c are along the three perpendicular directions that lie nearest to them. A mean is a third of the trace. A numerical range is for every force constant being 0.1 eV/Å² stiffer or softer, and a permittivity is given as over a value where a direction that carries a dipole is too flat to resolve. The permittivity between two fields is the change in electric displacement over the change in field, each applied to the relaxed cell. An axis's soft mode is the lowest transverse vibration that gives at least a tenth of the ions' permittivity along it, or else the one that gives most. Where several give about a tenth, a slight change in the forces can change which that is. Even with no strain, a film's plane can split equal vibrations, and so their share. A negative frequency is an imaginary one. A polar distortion is one that allows a polarisation which the ions on their ideal sites wouldn't, and may be only a dopant's off-centring. Shifts are from the nearest ideal sites, less the anions' mean shift. Their polarisation has no part from the electrons, and includes that of the atoms that move around a dopant or vacancy, which isn't ferroelectricity. Space groups hold within 0.012 Å, and coordinations are Hoppe's effective ones. A cell's framework is the bonds of the cations on Ti's sites, up to 1.3 times each one's mean length. The cell counts as its phase while it keeps most of the ideal framework's bonds, gains few others, and keeps roughly its shape, so it may be tilted, distorted, or rebuilt around a dopant.", "known_errors": ["Against measurements, where the first method is judged by marks that were set beforehand. In these checks alone, a cell with any polar distortion counts as having a 1/ε of 0, since none of the measured crystals is ferroelectric.", "1/ε of titanates and KTaO₃ at room temperature, in r²SCAN+rVV10, PBEsol and the LDA: 5 values are off by a mean 46%, 61% and 32%, or with signs −43%, −61% and −12% (mark 20%). That misses. Scored again afterwards, with each polar cell's own permittivity: 5 values are off by a mean 36%, 42% and 32%, or with signs −33%, −41% and −12%.", "1/ε of rutile, titanates and BaZrO₃ under 50 K, in r²SCAN+rVV10, PBEsol and the LDA: 6 values are off by a mean 32%, 49% and 31%, or with signs −27%, −49% and −2.7% (mark 20%). That misses.", "1/ε between undoped oxides or their axes, in r²SCAN+rVV10, PBEsol and the LDA: 20 changes are off by 23%, 24% and 26% of their mean size (mark 50%); the sign is right in 20, 20 and 20 of 20 (mark 80%). That passes. Scored again afterwards, with each polar cell's own permittivity: 20 changes are off by 24%, 26% and 26% of their mean size; the sign is right in 20, 19 and 20 of 20.", "1/ε with doping or alloying, in rutile, perovskites and MgO, where Al in rutile has only a sign, in r²SCAN+rVV10, PBEsol and the LDA: 7 changes are off by 132%, 122% and 136% of their mean size (mark 50%); the sign is right in 8, 5 and 7 of 10 (mark 80%). That misses. Scored again afterwards, with each polar cell's own permittivity: 7 changes are off by 62%, 72% and 63% of their mean size; the sign is right in 8, 6 and 7 of 10.", "Whether a crystal, alloy or strained film is ferroelectric when cold, in r²SCAN+rVV10, PBEsol and the LDA: it's right in 17, 15 and 17 of 19 (mark 80%). That passes.", "Anatase's soft mode under strain, with no measurement on strained rutile, in r²SCAN+rVV10, PBEsol and the LDA: 3 changes are off by 113%, 121% and 62% of their mean size (mark 50%); the sign is right in 3, 3 and 3 of 3 (mark 100%). That misses.", "SrTiO₃'s permittivity between ±1 MV/cm at room temperature, from a fit that is probably extrapolated, and which of two directions in rutile a field lowers more, in r²SCAN+rVV10, PBEsol and the LDA: 1 value is off by 39%, 54% and 17%, or with signs 39%, 54% and 17% (mark 30%); the sign is right in 1, 1 and 1 of 1 (mark 100%). That misses.", "Undoped oxides' soft modes at room temperature, in r²SCAN+rVV10, PBEsol and the LDA: 11 values are off by a mean 17%, 27% and 15%, or with signs −14%, −27% and −9% (mark 15%). That misses.", "Lattice constants from rutile to RuO₂, IrO₂ and SnO₂, in r²SCAN+rVV10, PBEsol and the LDA: 6 changes are off by 10%, 17% and 16% of their mean size (mark 20%); the sign is right in 6, 6 and 6 of 6 (mark 100%). That passes.", "Undoped oxides' lattice constants at room temperature, in r²SCAN+rVV10, PBEsol and the LDA: 12 values are off by a mean 0.2%, 0.3% and 1.2%, or with signs −0.2%, −0.3% and −1.2% (mark 0.5%). That passes.", "Undoped oxides' optical permittivity, which for the first method is PBEsol's on its structure, in r²SCAN+rVV10, PBEsol and the LDA: 7 values are off by a mean 15%, 16% and 15%, or with signs 15%, 16% and 15% (mark 10%). That misses.", "Undoped oxides' gaps, mostly optical ones, in HSE06, the dielectric-dependent hybrid, r²SCAN+rVV10, PBEsol and the LDA: 18 values are off by a mean 8%, 6%, 29%, 42% and 40%, or with signs −2.6%, 3.0%, −29%, −42% and −40% (mark 10%); 11 changes are off by 38%, 20%, 38%, 48% and 43% of their mean size (mark 50%); the sign is right in 10, 11, 10, 9 and 10 of 11 (mark 80%). That passes.", "Undoped SrTiO₃ is slightly ferroelectric here in r²SCAN+rVV10 and PBEsol, but not in the LDA, so a change that undoes this can raise its permittivity. The real crystal isn't polar even when cold, because of its ions' quantum motion, which is left out here.", "A ferroelectric cell's permittivity is that of one frozen domain. So a dopant or strain that makes it more polar can lower it here, and yet raise it at room temperature, by bringing the Curie point nearer. No such permittivity has a check against measurements.", "A finer k-mesh moved a soft mode's force constant by up to 0.1 eV/Å² in rutile, anatase and SrTiO₃, which is about 3% of a permittivity of 100, and 30% of one of 1,000. Equivalent axes can differ by as much. Four cases were repeated whole on finer meshes, which moved their gaps by under 1%.", "In the first 63 repeats in Quantum ESPRESSO, with other potentials, PBEsol's 1/ε differed by a median 3%. Soft crystals differed more: KTaO₃'s permittivity was about 330 here and 2,500 there, and BaO's 109 and 75.", "A doped cell is one arrangement, and not an average over them. So the arrangement, and the cell's shape, can decide the sign of a change, and of a trend with the share.", "The learned potential slightly favours polar forms. Of the first 135 cells that were searched again from another seed, two ended lower, by 1 and 4 meV per formula unit. "], "doubts": ["Some of these results are doubtful; see the notes after them."], "static_permittivity_normal_to_the_film": {"r²SCAN+rVV10": 49.4, "PBEsol": 50.7, "LDA": 58.9}, "static_permittivity_along_a_b_c": {"r²SCAN+rVV10": [94.8, 89.0, 49.4], "PBEsol": [85.6, 78.7, 50.7], "LDA": [128, 98.0, 58.8]}, "mean_static_permittivity": {"r²SCAN+rVV10": 77.7, "PBEsol": 71.7, "LDA": 94.9}, "principal_static_permittivities": {"r²SCAN+rVV10": [49.4, 80.1, 104], "PBEsol": [50.5, 74.1, 90.3], "LDA": [57.4, 98.1, 129]}, "optical_permittivity_along_a_b_c": {"PBEsol on the r²SCAN+rVV10 structure": [5.59, 5.58, 5.5], "PBEsol": [5.55, 5.54, 5.46], "LDA": [5.67, 5.64, 5.58]}, "normal to the film": {"static_permittivity's_numerical_range": {"r²SCAN+rVV10": [46.7, 55.4], "PBEsol": [47.7, 57.7], "LDA": [53.8, 68.0]}, "permittivity_between_fields_of_±1_MV_per_cm": {"r²SCAN+rVV10": 51.4, "PBEsol": 52.1, "LDA": 69.9}, "polarisation_gained_in_each_field_uC_per_cm2": {"r²SCAN+rVV10": [4.9, 4.02], "PBEsol": [4.91, 4.15], "LDA": [7.58, 4.61]}, "energy_stored_in_each_field_J_per_cm3": {"r²SCAN+rVV10": [2.59, 1.97], "PBEsol": [2.57, 2.03], "LDA": [4.53, 2.22]}}, "soft_mode_along_a_b_c_per_cm": {"r²SCAN+rVV10": [132, 97, 55], "PBEsol": [94, 90, 151], "LDA": [25, 92, 56]}, "its_share_of_the_ions'_permittivity": {"r²SCAN+rVV10": [0.2, 0.14, 0.12], "PBEsol": [0.13, 0.12, 0.12], "LDA": [0.18, 0.12, 0.11]}, "the_cell's_lowest_and_highest_optical_vibration_per_cm": {"PBEsol": [36, 813]}, "gap_eV": {"r²SCAN+rVV10": 2.71, "PBEsol": 2.39, "LDA": 2.24, "HSE06": 3.84, "dielectric-dependent hybrid": 3.95}, "dielectric-dependent_hybrid's_share_of_exact_exchange": 0.18, "space_group": {"r²SCAN+rVV10": "P1, with a polar distortion", "PBEsol": "P1, with a polar distortion", "LDA": "P1, with a polar distortion"}, "a_b_c_A": {"r²SCAN+rVV10": [3.953, 3.953, 3.978], "PBEsol": [3.947, 3.947, 3.968], "LDA": [3.908, 3.908, 3.932]}, "angles_deg": {"r²SCAN+rVV10": [89.9, 89.9, 90.0], "PBEsol": [89.9, 89.9, 90.0], "LDA": [89.8, 89.8, 90.0]}, "volume_per_formula_unit_A3": {"r²SCAN+rVV10": 62.15, "PBEsol": 61.82, "LDA": 60.06}, "mean_polar_shift_of_Ti_along_a_b_c_A": {"r²SCAN+rVV10": [0.055, 0.056, -0.083], "PBEsol": [0.065, 0.067, -0.091], "LDA": [0.046, 0.05, -0.075]}, "polarisation_of_the_ions'_shifts_by_formal_charges_uC_per_cm2": {"r²SCAN+rVV10": 13.9, "PBEsol": 16.6, "LDA": 13.1}, "mean_angle_at_the_anions_that_join_octahedra_deg": {"r²SCAN+rVV10": 166.9, "PBEsol": 165.3, "LDA": 165.4}, "as_a_film": {"normal_along_a_b_c": [0.0, 0.0, 1.0], "mean_stress_in_the_plane_GPa": {"r²SCAN+rVV10": 1.2, "PBEsol": 0.9, "LDA": 1.2}, "energy_over_the_stress-free_cell_meV_per_formula_unit": {"r²SCAN+rVV10": 2.9, "PBEsol": 1.8, "LDA": 3.1}}, "what_explains_them_in_r²SCAN+rVV10": {"by_element": {"Sr": {"mean_bond_A": 2.74, "shortest_bond_A": 2.548, "coordination": 10.6, "largest_shift_A": 0.13, "mean_PBEsol_born_charge_along_a_b_c_e": [2.51, 2.51, 2.59]}, "Zr": {"mean_bond_A": 2.072, "shortest_bond_A": 2.056, "coordination": 6.0, "largest_shift_A": 0.04, "mean_PBEsol_born_charge_along_a_b_c_e": [6.48, 6.46, 6.54]}, "Ti": {"mean_bond_A": 1.949, "shortest_bond_A": 1.856, "coordination": 5.6, "largest_shift_A": 0.14, "mean_PBEsol_born_charge_along_a_b_c_e": [6.53, 6.52, 6.27]}, "O": {"largest_shift_A": 0.37, "mean_PBEsol_born_charge_along_a_b_c_e": [-3.01, -3.0, -2.98]}}, "framework's_bonds": {"ideal": 24, "lost": 0, "new": 0}, "valence_edge": {"over_the_mean_potential_at_the_oxygen_cores_eV": 121.98, "elements'_shares": {"O": 0.98}}, "conduction_edge": {"over_the_mean_potential_at_the_oxygen_cores_eV": 124.69, "elements'_shares": {"Ti": 0.91, "O": 0.07}}}, "changes": {"from": "perovskite SrTiO₃ with 1 Zr for Ti in 4 formula units, stress-free", "1000 over the mean static permittivity": {"r²SCAN+rVV10": 5.7, "PBEsol": 2.9, "LDA": 5.4, "methods_agree_on_the_sign": "yes"}, "the gap, in eV": {"r²SCAN+rVV10": 0.16, "PBEsol": 0.12, "LDA": 0.14, "HSE06": 0.15, "dielectric-dependent hybrid": 0.18, "methods_agree_on_the_sign": "yes"}}, "r²SCAN+rVV10_structure": {"cell_A": [[3.953, 3.953, 0.0], [3.953, -3.953, 0.0], [-0.011, -0.013, -7.955]], "fractional_positions": {"Sr": "0.0114 0.0001 0.4945; 0.0011 0.9978 0.0120; 0.5095 0.5001 0.4946; 0.5037 0.5018 0.0119", "Zr": "0.0010 0.4994 0.7502", "Ti": "0.0138 0.4997 0.2500; 0.5014 0.9993 0.7622; 0.5133 0.0008 0.2602", "O": "0.9944 0.4722 0.4893; 0.9913 0.5273 0.0077; 0.2119 0.1973 0.7609; 0.4923 0.0265 0.4923; 0.2521 0.2586 0.2337; 0.5004 0.9744 0.9975; 0.2987 0.7155 0.7347; 0.2378 0.7564 0.2587; 0.6953 0.2856 0.7593; 0.7821 0.8009 0.7330; 0.7516 0.2414 0.2359; 0.7370 0.7447 0.2614"}}, "notes_on_the_results": {"doubts": ["The dopants have one of several orientations to the film, the same at every strain. In the stress-free cell, PBEsol's permittivity is 52.5 normal to this plane, and 52.5 to 111 over the planes that are equivalent without dopants or distortions.", "In r²SCAN+rVV10, PBEsol and the LDA the cell is polar, so its permittivity may be a frozen ferroelectric's, and far from that at room temperature.", "In the LDA a vibration is so flat that the space group, and the directions of any tilts or polarisation, aren't settled."]}, "run_times": ["a search with the learned potential PET-MAD, 2 runs (20 atoms): 80 to 127 s each on 16 vCPUs (AMD EPYC, Intel Xeon).", "PBEsol relaxation in VASP, 8 runs (20 atoms): 199 to 1,094 s each on 16 vCPUs (AMD EPYC, Intel Xeon).", "PBEsol forces on displaced atoms in VASP, 14 runs (20 atoms): 739 to 1,348 s each on 16 vCPUs (AMD EPYC).", "r²SCAN+rVV10 relaxation in VASP, 3 runs (20 atoms): 583 to 1,253 s each on 16 vCPUs (AMD EPYC, Intel Xeon).", "PBEsol permittivity and Born charges by perturbation theory in VASP, 3 runs (20 atoms): 562 to 787 s each on 16 vCPUs (AMD EPYC).", "r²SCAN+rVV10 forces on displaced atoms in VASP, 16 runs (20 atoms): 435 to 1,236 s each on 16 vCPUs (AMD EPYC, Intel Xeon).", "r²SCAN+rVV10 relaxation under constant forces in VASP, 2 runs (20 atoms): 1,190 to 3,405 s each on 16 vCPUs (AMD EPYC).", "r²SCAN+rVV10 levels on a fine mesh in VASP (20 atoms): 263 s on 16 vCPUs (Intel Xeon).", "PBEsol relaxation under constant forces in VASP, 2 runs (20 atoms): 287 to 310 s each on 16 vCPUs (AMD EPYC).", "PBEsol levels on a fine mesh in VASP, 3 runs (20 atoms): 213 to 244 s each on 16 vCPUs (AMD EPYC).", "LDA relaxation in VASP, 2 runs (20 atoms): 238 to 567 s each on 16 vCPUs (AMD EPYC, Intel Xeon).", "LDA forces on displaced atoms in VASP, 6 runs (20 atoms): 306 to 799 s each on 16 vCPUs (AMD EPYC).", "LDA permittivity and Born charges by perturbation theory in VASP (20 atoms): 624 s on 16 vCPUs (AMD EPYC).", "LDA relaxation under constant forces in VASP, 2 runs (20 atoms): 234 to 322 s each on 16 vCPUs (AMD EPYC, Intel Xeon).", "LDA levels on a fine mesh in VASP (20 atoms): 185 s on 16 vCPUs (AMD EPYC).", "HSE06 single point in VASP, 2 runs (20 atoms): 494 to 679 s each on 32 vCPUs (AMD EPYC).", "dielectric-dependent hybrid single point in VASP (20 atoms): 504 s on 32 vCPUs (AMD EPYC)."]}